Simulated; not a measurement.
{"formula": "Cm2SiCl2", "space_group": "P-3m1", "property": "refractive index and optical absorption", "method": {"name": "r²SCAN+rVV10 by independent particles, moved to HSE06's gap, without excitons, local fields, phonons or spin–orbit coupling", "program": "dft", "known_error": "We have no test on magnets, and in our tests on 54 other crystals with direct gaps over 1.2 eV, it missed the refractive index measured below the gap by 3% on average."}, "notes": ["The onsets share the error of HSE06's gap. We have no test on such magnets, and in our tests on four magnetic dioxides of actinides HSE06 missed the measured gap by 0.3 eV on average.", "The remaining notes are on the crystal's structure and ground state.", "Nearly all the compounds of Cm from which the hull is built are copies of like elements' compounds, so a missing competing phase is likelier than usual.", "r²SCAN+rVV10 can choose the wrong magnetic order, or give one to a crystal that really has none."], "caution": "Some of these results are doubtful; see the notes after them.", "values": {"refractive_index_at_long_wavelengths": 3.83, "electronic_permittivity": 14.7, "refractive_index_at_589_nm": 2.51, "refractive_index_at_589_nm_by_polarisation": {"across c": 1.9, "along c": 3.46}, "birefringence_at_long_wavelengths": 1.571, "birefringence_at_589_nm": 1.657, "abbe_number": null, "onset_of_direct_absorption_at_1_per_μm_eV": 0.6, "onset_above_band_gap_eV": 0.23, "onset_of_direct_absorption_at_10_per_μm_eV": 0.76, "direct_absorption_at_589_nm_per_μm": 18, "efficiency_of_an_ideal_solar_cell_0.5_μm_thick_by_direct_absorption_percent": 7.8}, "structure": {"cell": {"a": 4.166, "c": 9.077}, "sites": [["Cm", "2d", "1/3", "2/3", 0.1806], ["Si", "1a", 0, 0, 0], ["Cl", "2d", "1/3", "2/3", 0.6481]], "relaxed_in": "r²SCAN+rVV10", "starting_structure": "a guess, made by putting other elements into a known structure and scaling its cell"}, "ground_state": {"method": "r²SCAN+rVV10", "program": "dft", "energy_above_hull_meV_per_atom": 44, "magnetic_order": "antiferromagnetic"}, "notes_on_the_results": {"notes": ["Every transition is moved up by 0.17 eV, which makes the least direct gap 0.37 eV, as in HSE06. That is also its band gap.", "The transition across r²SCAN+rVV10's least direct gap is forbidden or nearly so: its Kane energy 2|p|²/m is under 0.01 eV. The first transition at that point whose mean Kane energy is 1 eV or more lies 0.23 eV higher.", "Some polarisation reaches 1 per μm at 0.58 eV, and at 1.20 eV all of them do, a spread of 0.62 eV. By axis, it is first reached at 0.59 eV across c and 1.20 eV along c.", "Up to 7 eV, the mean ε₂, smoothed by 0.1 eV, has peaks of 16 at 0.9 eV, 6.9 at 2.4 eV and 6.6 at 5.5 eV.", "Light of 589 nm lies above the direct gap, so the index there is the real part of a complex one, which we haven't tested and which can change fast with the wavelength. The mean index doesn't rise from 656 nm to 486, where it is 2.40 and 2.31, so it has no Abbe number.", "Sunlight (AM1.5G) offers 67.3 mA/cm² above the band gap of 0.37 eV, of which a film 500 nm thick on a mirror, with no reflection at its front, absorbs 63.1. With only the radiative loss of a perfect absorber with that gap, a film's efficiency would be 7.8%.", "In a magnet one shift for all transitions is crude, and those within an ion's own shell, which colour many such crystals, are missing. Its magnetic order, with its orbitals, has less symmetry than the given structure, and so adds to any difference between polarisations. Domains, or warmth, would average that part out. Local fields would lower the index and the absorption most for light polarised perpendicular to its layers. In our tests on four layered semiconductors, that index less the one within the layers was 0.2 to 0.6 too high, so a large birefringence may be half the real one, and a small one many times too small or of the wrong sign. If p, d or f levels of Cm form a band edge, spin–orbit coupling mixes them, which can brighten a weak or forbidden transition, though not one that parity forbids, and can shrink the spread between polarisations. r²SCAN+rVV10 misplaces the f levels of Cm, so the transitions from or to them are unreliable.", "The order of its spins splits polarisations that the given structure makes alike, so the spread of the onsets is unsure, and the birefringence may owe something to that order.", "Where absorption is strong near so narrow a direct gap, a small error in that gap changes the index greatly, even at long wavelengths. So the index, the permittivity and any birefringence may be far off.", "The remaining notes are on the crystal's structure and ground state.", "In r²SCAN+rVV10, a gap as narrow as this crystal's is often half the real one, or less."]}, "run_times": {"this_property": ["HSE06 single point with band energies, 4 runs (10 atoms, 45 k-points, spin-polarised): from 4.4 min to 8.9 min (both of those: bands at 7 k-points) on 16 vCPUs (Intel Xeon), summing to 27 min.", "PBEsol+U single point, 2 runs (10 atoms, 8 k-points, spin-polarised): 11 to 16 s each on 4 vCPUs (Intel Xeon).", "PBEsol+U search for the lowest filling of the orbitals (10 atoms, 8 k-points, spin-polarised, light settings): 29 s on 4 vCPUs (Intel Xeon).", "r²SCAN+rVV10 single point with independent-particle optics, 2 runs (10 atoms, 432 k-points, spin-polarised): 82 s (1 k-point for the optics, 62 empty bands) and 48 min (98 empty bands, k·p interpolation between the k-points) on 16 vCPUs (Intel Xeon).", "Together these used 21 vCPU-hours."]}}